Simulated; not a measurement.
{"formula": "PbCrPuO6", "space_group": "P-31c", "property": "refractive index and optical absorption", "method": {"name": "r²SCAN by independent particles, moved to HSE06's gap, without excitons, local fields, phonons or spin–orbit coupling", "program": "dft", "known_error": "We have no test on magnets, and in our tests on 54 other crystals with direct gaps over 1.2 eV, it missed the refractive index measured below the gap by 3% on average."}, "notes": ["Spin–orbit coupling, which is left out, splits a partly filled f shell, and may change the gap and this spectrum markedly.", "HSE06 can hold up moments and open a false gap in a compound that is really a metal, as many with one d electron or a mixed valence are.", "The onsets share the error of HSE06's gap. We have no test on such magnets, and in our tests on four magnetic dioxides of actinides HSE06 missed the measured gap by 0.3 eV on average.", "The remaining notes are on the crystal's structure and ground state.", "A partly filled 5f shell has several states in r²SCAN, and a calculation can end in one that is up to 0.1 eV per atom above the lowest, with another gap and another ranking of the magnetic orders.", "r²SCAN puts the filled 5f levels of plutonium too high and the empty ones too low, so the real gap may be much wider than r²SCAN's, as it was by 1.5 to 2 eV in our tests of three dioxides.", "With spin–orbit coupling a gap in r²SCAN is usually too narrow, so it needn't be nearer the real one than the gap without.", "r²SCAN can choose the wrong magnetic order, or give one to a crystal that really has none."], "caution": "Some of these results are doubtful; see the notes after them.", "values": {"refractive_index_at_long_wavelengths": 2.69, "electronic_permittivity": 7.23, "refractive_index_at_589_nm": 2.86, "refractive_index_at_589_nm_by_polarisation": {"across c": 3.05, "along c": 2.48}, "birefringence_at_long_wavelengths": 0.38, "birefringence_at_589_nm": 0.571, "abbe_number": null, "onset_of_direct_absorption_at_1_per_μm_eV": 1.79, "onset_above_band_gap_eV": 0.05, "onset_of_direct_absorption_at_10_per_μm_eV": 1.85, "direct_absorption_at_589_nm_per_μm": 35, "efficiency_of_an_ideal_solar_cell_0.5_μm_thick_by_direct_absorption_percent": 26.6}, "structure": {"cell": {"a": 5.27, "c": 10.756}, "sites": [["Pb", "2b", 0, 0, 0], ["Cr", "2c", "1/3", "2/3", 0.25], ["Pu", "2d", "2/3", "1/3", 0.25], ["O", "12i", 0.0095, 0.3738, 0.1494]], "relaxed_in": "r²SCAN", "starting_structure": "a calculated one from the Alexandria database"}, "ground_state": {"method": "r²SCAN", "program": "dft", "energy_above_hull_meV_per_atom": 222, "magnetic_order": "ferromagnetic"}, "notes_on_the_results": {"notes": ["Every transition is moved up by 1.20 eV, which makes the least direct gap 1.76 eV, as in HSE06. The band gap in HSE06 is 1.74 eV, and without phonons nothing is absorbed between the two.", "The transition across r²SCAN's least direct gap, at Γ, is forbidden or nearly so: its Kane energy 2|p|²/m is under 0.01 eV. The first transition at that point whose mean Kane energy is 1 eV or more lies 1.18 eV higher. But absorption is strong just above that gap, so the transition across the least direct gap doesn't describe the edge.", "The polarisations' onsets lie close together: their spread, from where one reaches 1 per μm to where all do, is 0.03 eV.", "Up to 9 eV, the mean ε₂, smoothed by 0.1 eV, has peaks of 8.6 at 2.1 eV, 6.3 at 3.1 eV, 4.1 at 4.6 eV and 7.3 at 7.7 eV.", "Light of 589 nm lies above the direct gap, so the index there is the real part of a complex one, which we haven't tested and which can change fast with the wavelength. The mean index doesn't rise from 656 nm to 486, where it is 3.92 and 2.38, so it has no Abbe number.", "Sunlight (AM1.5G) offers 21.5 mA/cm² above the band gap of 1.74 eV, of which a film 500 nm thick on a mirror, with no reflection at its front, absorbs 20.1. With only the radiative loss of a perfect absorber with that gap, a film's efficiency would be 26.6%. That is as uncertain as the absorption near the edge.", "The shift exceeds the gap that it corrects, so the strength of the absorption near the edge is uncertain. Where that absorption is strong, the index is uncertain too, even at long wavelengths. In a magnet one shift for all transitions is crude, and those within an ion's own shell, which colour many such crystals, are missing. With Pb and Pu, spin–orbit coupling could lower the edge by anything from almost nothing to about 1.2 eV, and no value from this spectrum is corrected for that. If p, d or f levels of Pb and Pu form a band edge, spin–orbit coupling mixes them, which can brighten a weak or forbidden transition, though not one that parity forbids. r²SCAN misplaces the f levels of Pu, so the transitions from or to them are unreliable.", "The remaining notes are on the crystal's structure and ground state.", "The ground state's moments on plutonium are the spins alone, without the orbital moments that spin–orbit coupling brings. The real moments on plutonium, and their order, may be quite different, or they may vanish."]}, "run_times": {"this_property": ["HSE06 single point with band energies, 2 runs (18 atoms, 32 k-points, bands at 2 k-points, spin-polarised): 1.9 to 3.1 min each on 16 vCPUs.", "PBEsol+U single point, 2 runs (18 atoms, 12 k-points, spin-polarised): 15 to 19 s each on 4 vCPUs (Intel Xeon).", "PBEsol+U search for the lowest filling of the orbitals (18 atoms, 12 k-points, spin-polarised, light settings): 5.6 min on 4 vCPUs (Intel Xeon).", "r²SCAN single point with independent-particle optics, 2 runs (18 atoms, 192 k-points, spin-polarised): 50 s (1 k-point for the optics, 58 empty bands) and 7.1 min (90 empty bands, k·p interpolation between the k-points) on 16 vCPUs (Intel Xeon).", "Together these used 3.9 vCPU-hours."]}}